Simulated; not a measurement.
{"formula": "V3Rh5", "space_group": "Cmmm", "property": "orbital make-up of the electronic states", "method": {"name": "r²SCAN, with Löwdin's projections of the states", "program": "our DFT code", "known_error": "In our tests on 61 crystals, our DFT code and VASP agreed within 0.05 eV on a centre and 1 point on a share nine times in ten, but another choice of orbitals often changes a share by 10 to 60% of itself, and typically moves a centre by 0.1 eV, or by 0.3 for an early metal's d and 0.7 for a metal's p."}, "notes": ["Our DFT code projects the states on free atoms' orbitals, made orthogonal by Löwdin's method, and our own script averages over energy, so counts and shares are approximate.", "A shell's centre is the mean energy of the middle 80% of its filled states, over all its element's atoms, and its marks are the means around their 10% and 90% points. Its count includes its share of the bonds, so a formally empty shell has one too.", "Energies are from the Fermi level, and states are counted down to −12 eV, or −17 for V 3d. A shell may have gaps between its marks, so its centre is a mean and needn't be a level. Weight in a distant band can pull a mark far out, and the centre too.", "Densities of states are of both spins, and are converged to about 5%, except beside narrow peaks and in dips. Those at the Fermi level are averaged over about 0.1 eV, so beside a steep edge they take in its tail.", "The rest of the states lies in shells that aren't named, such as most elements' outer s, or in no orbital, as between the atoms. Most metals' empty p shells aren't projected on, so their neighbours' counts and shares take in part of that weight.", "The remaining notes are on the crystal's structure and ground state.", "r²SCAN can give a metal moments that are too large, or that the real one lacks, and can choose the wrong order."], "structure": {"cell": {"a": 7.362, "b": 7.732, "c": 3.799}, "sites": [["V", "2a", 0, 0, 0], ["V", "4j", 0, 0.2679, 0.5], ["Rh", "2b", 0.5, 0, 0], ["Rh", "4e", 0.25, 0.25, 0], ["Rh", "4h", 0.235, 0, 0.5]], "relaxed_in": "r²SCAN", "starting_structure": "a calculated one from the Alexandria database"}, "values": {"filled_shells": {"V 3d": {"electrons_per_atom": 3.8, "centre_eV": -2.27, "lower_mark_eV": -4.9, "upper_mark_eV": -0.4}, "Rh 4d": {"electrons_per_atom": 8.2, "centre_eV": -3.25, "lower_mark_eV": -5.2, "upper_mark_eV": -1.1}}, "states_at_the_fermi_level_per_eV_per_atom": 0.66, "mean_states_per_eV_per_atom_in_ranges_from_the_fermi_level": {"−1.5 to 0 eV": 0.99, "−0.3 to 0 eV": 0.71, "0 to 0.3 eV": 0.76, "0 to 1.5 eV": 1.29}, "shares_at_the_fermi_level_percent": {"V 3d": 52, "Rh 4d": 38, "the rest": 10}, "states_at_the_fermi_level_per_eV_per_atom_of_its_element": {"V 3d": 0.93, "Rh 4d": 0.4}}, "ground_state": {"method": "r²SCAN", "program": "our DFT code", "energy_above_hull_meV_per_atom": 22, "magnetic_order": "antiferromagnetic"}, "notes_on_the_results": {"notes": ["Within 1.5 eV of the Fermi level the density of states, per eV and atom and averaged over about 0.1 eV, is highest (1.63) at +0.95 eV. Within 1.5 eV of the Fermi level it is lowest (0.66) at the Fermi level."]}, "run_times": {"this_property": ["Our DFT code, r²SCAN single point with density of states (16 atoms, 225 k-points, 1,377-point k-mesh for the density of states, spin-polarised): 2.0 min on 16 vCPUs (Intel Xeon)."]}}